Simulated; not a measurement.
{"formula": "SrHfV2O8", "space_group": "C2/m", "property": "Bader charges", "method": {"name": "r²SCAN, with Bader's analysis of the density", "program": "our DFT code", "known_error": "In our tests on over 100 crystals, our DFT code's and VASP's mean charges of an element differed by 0.01 e in the median, and by about 0.3 e at most, in perchlorates, where our DFT code's match a calculation with all the electrons."}, "notes": ["Sites are numbered by element in the order of the structure's list, and are given only where an element's atoms differ by 0.05 e or more.", "A Bader charge is not an oxidation state: in a salt it's usually smaller, and in an alloy it also counts how the atoms share the space.", "Our own script averages the atoms' charges, and gives any maximum of the density on a bond between two like atoms of a non-metal or metalloid to those atoms.", "The values leave out spin–orbit coupling.", "The remaining notes are on the crystal's structure and ground state.", "In our tests on thirteen oxides of pentavalent V, the gap in r²SCAN was from 13% narrower than the measured one to 30% wider, and more often wider."], "values": {"mean_charges_e": {"Sr": 1.71, "Hf": 2.78, "V": 2.28, "O": -1.13}, "charges_of_unlike_sites_e": {"O1": -1.1, "O2": -1.01, "O3": -1.21}, "mean_basin_volumes_Å3": {"Sr": 18.1, "Hf": 10.0, "V": 7.7, "O": 17.3}}, "structure": {"cell": {"a": 8.736, "b": 5.731, "c": 7.344, "beta": 91.18}, "sites": [["Sr", "2a", 0, 0, 0], ["Hf", "2c", 0, 0, 0.5], ["V", "4i", 0.366, 0, 0.7265], ["O", "4i", 0.2307, 0, 0.5578], ["O", "4i", 0.2875, 0, 0.9281], ["O", "8j", 0.025, 0.2449, 0.293]], "relaxed_in": "r²SCAN", "starting_structure": "a calculated one, made by putting other elements into a structure from the Materials Project or the Crystallography Open Database and relaxing it with the learned potential PET-OMat"}, "ground_state": {"method": "r²SCAN", "program": "our DFT code", "energy_above_hull_meV_per_atom": 1, "magnetic_order": "none"}, "run_times": {"this_property": ["Our DFT code, r²SCAN single point with Bader charges (12 atoms, 245 k-points): 17 s on 4 vCPUs (AMD EPYC)."]}}